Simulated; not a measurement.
{"formula": "K3Nd(C2O4)3·3H2O", "space_group": "P-1", "property": "refractive index and optical absorption", "method": {"name": "r²SCAN+rVV10 by independent particles, moved to HSE06's gap, without excitons, local fields, phonons or spin–orbit coupling", "program": "our DFT code", "known_error": "We have no test with 4f electrons held in the core, and in our tests on 54 other crystals with direct gaps over 1.2 eV, it missed the refractive index measured below the gap by 3% on average."}, "notes": ["Local fields, which are strong in a molecule or a molecular ion, would lower the index most along its bonds, and can halve the birefringence, though they hardly changed a carbonate's. The 4f electrons of Nd are held in the core, so every transition from or to them is missing, and the real crystal can absorb light below these onsets.", "Coordinates of k are in the reciprocal axes of the conventional cell.", "The remaining notes are on the crystal's structure and ground state.", "Nd is calculated as trivalent, with its 4f electrons held in the core, so their moment and levels are left out. Its PAW file is pslibrary's, regenerated with an added f projector that was set by agreement with VASP.", "The gap in r²SCAN+rVV10 is usually too narrow, but the 4f levels that are left out, above all Pr's and Tb's, can really lie inside a wide gap, and make the real one narrower still."], "values": {"refractive_index_at_long_wavelengths": 1.58, "electronic_permittivity": 2.5, "refractive_index_at_589_nm": 1.6, "refractive_index_at_589_nm_by_polarisation": {"at 36° from c": 1.53, "at 42° from a": 1.58, "at 32° from b": 1.67}, "birefringence_at_long_wavelengths": 0.135, "birefringence_at_589_nm": 0.144, "abbe_number": 53, "onset_of_direct_absorption_at_1_per_μm_eV": 5.25, "onset_above_band_gap_eV": 0.32, "onset_of_direct_absorption_at_10_per_μm_eV": 6.37, "direct_absorption_at_589_nm_per_μm": 0, "efficiency_of_an_ideal_solar_cell_0.5_μm_thick_by_direct_absorption_percent": 0.0}, "structure": {"cell": {"a": 8.405, "b": 9.261, "c": 9.626, "alpha": 97.77, "beta": 90, "gamma": 95.8}, "sites": [["K", "2i", 0.0472, 0.3137, 0.387], ["K", "2i", 0.2932, 0.1385, 0.1105], ["K", "2i", 0.3438, 0.7905, 0.3027], ["Nd", "2i", 0.2317, 0.3544, 0.7732], ["H", "2i", 0.1383, 0.8557, 0.9747], ["H", "2i", 0.2731, 0.101, 0.5289], ["H", "2i", 0.2728, 0.7616, 0.9967], ["H", "2i", 0.3775, 0.2363, 0.4933], ["H", "2i", 0.3764, 0.0103, 0.7964], ["H", "2i", 0.4289, 0.8859, 0.6898], ["C", "2i", 0.0353, 0.4594, 0.0568], ["C", "2i", 0.0356, 0.9281, 0.3215], ["C", "2i", 0.0696, 0.0194, 0.7912], ["C", "2i", 0.3259, 0.6183, 0.5985], ["C", "2i", 0.4701, 0.5769, -0.0005], ["C", "2i", 0.4929, 0.5806, 0.6474], ["O", "2i", 0.0005, 0.798, 0.3466], ["O", "2i", 0.0084, 0.5068, 0.8192], ["O", "2i", 0.026, 0.9005, 0.8328], ["O", "2i", 0.1302, 0.367, 0.0171], ["O", "2i", 0.1476, 0.0161, 0.375], ["O", "2i", 0.1938, 0.1036, 0.8324], ["O", "2i", 0.2139, 0.5142, 0.5906], ["O", "2i", 0.2136, 0.8374, 0.0466], ["O", "2i", 0.3112, 0.7442, 0.573], ["O", "2i", 0.3404, 0.1863, 0.5738], ["O", "2i", 0.3516, 0.5849, 0.9232], ["O", "2i", 0.3904, 0.3244, 0.3506], ["O", "2i", 0.4554, 0.3163, 0.925], ["O", "2i", 0.4707, 0.9642, 0.7631], ["O", "2i", 0.4954, 0.4544, 0.682]], "relaxed_in": "r²SCAN+rVV10", "starting_structure": "a calculated one from the Materials Project"}, "ground_state": {"method": "r²SCAN+rVV10", "program": "our DFT code", "energy_above_hull_meV_per_atom": 54, "magnetic_order_without_4f_moments": "none"}, "notes_on_the_results": {"notes": ["Every transition is moved up by 1.34 eV, which makes the least direct gap 4.96 eV, as in HSE06. The band gap in HSE06 is 4.93 eV, and without phonons nothing is absorbed between the two.", "The transition across r²SCAN+rVV10's least direct gap, at the zone-boundary point k = (0, 0.5, 0), is forbidden or nearly so: its Kane energy 2|p|²/m is under 0.01 eV. The first transition at that point whose mean Kane energy is 1 eV or more lies 1.95 eV higher.", "Some polarisation reaches 1 per μm at 5.18 eV, and each has done so by 5.53 eV. But they don't all reach it at once until 5.86 eV.", "Up to 12 eV, the mean ε₂, smoothed by 0.1 eV, has peaks of 1.9 at 7.0 eV and 3.6 at 9.6 eV.", "The onsets share the error of HSE06's gap. In our tests on crystals other than halides to which it gave 4 to 6 eV, HSE06 missed 14 measured band gaps by 0.4 eV on average, nearly always too narrow, and 28 edges of absorption by as much, either way."]}, "run_times": {"this_property": ["Our DFT code, HSE06 single point with band energies (62 atoms, 8 k-points, bands at 6 k-points): 7.0 min on 32 vCPUs (AMD EPYC).", "Our DFT code, r²SCAN+rVV10 single point with independent-particle optics (62 atoms, 24 k-points, 335 bands, k·p interpolation between the k-points): 77 s on 16 vCPUs (AMD EPYC).", "Our DFT code, r²SCAN+rVV10 single point with independent-particle optics (62 atoms, 24 k-points, 1 k-point for the optics, 110 empty bands): 52 s on 16 vCPUs (AMD EPYC).", "Together these used 4.3 vCPU-hours."]}}